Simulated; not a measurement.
{"what": "The passage of one W atom through monolayer 1H-WS₂ with two S vacancies, one in each face and as close as they can be.", "series": ["Metals through monolayer 1H-WS₂ with two S vacancies, one in each face and as close as they can be (the metal changes)", "W through openings in monolayer 1H-WS₂ (the opening changes)", "W through sheets with two chalcogen vacancies, one in each face and as close as they can be (the sheet changes)"], "method": "Plane-wave PAW DFT in our DFT code, with a smooth cutoff about 330 eV, Gaussian smearing of 0.01 eV, a dipole correction and a search for lower electronic states at each minimum and top. Structures, and every value that names no other method, are from r²SCAN+rVV10 on Γ alone, at its own lattice constant. The values of HSE06+rVV10, rev-vdW-DF2, RPBE are single points at those structures, and not their own minima or saddles. HSE06's rVV10 has our DFT code's own fitted damping. RPBE has no dispersion. Each value under energies includes the change that r²SCAN+rVV10 gave on a Γ-centred 3×3 k-mesh. The periodic cell is neutral, with one guest, and the sheet free-standing, with no substrate, metal film or field. Energies are static, with no zero-point or thermal terms, and with collinear spin and no spin–orbit coupling.", "search": "The learned potential PET-MAD-S 1.6 proposed the structures: it dropped the atom on up to ten spots of each face (or of one, where they're alike) and put it at 16 random places in the sheet, all within 2.4 Å of the defect's middle, and relaxed 12 ways through, of which 3 had their minima relaxed in DFT. The minima and tops given here were then relaxed in r²SCAN+rVV10, with every atom free and the cell fixed, the tops by a climbing elastic band. The atom was also dropped into the widest channel in r²SCAN+rVV10 itself. The path is the lowest over all those hops, which may be joined through copies by symmetry. Hops that looked far lower than the highest weren't climbed. No path was tried on which the atom stays behind in place of one of the sheet's, so a lower route may exist.", "lab_check": "The barriers are unchecked, as we found no measured one for a metal's passage through a known opening. Against related measurements, mostly on supported sheets or bulk crystals, r²SCAN+rVV10 missed two of our marks. Taking a top under the free atom's energy plus 0.3 eV as passable, it gave 4 of 5 reported outcomes (3 of them inferred with DFT's help), but not the only one that was blocked, Au at bilayer silica. For K on graphene it gave a binding 46% (0.46 eV) stronger, and a height just over 7% lower, than those on graphite, against marks of 25% and 7%. It met our marks on 6 bond lengths in graphene's holes (1.2% off on average; 4 are EXAFS fits of N-doped carbon powders) and on adatoms' sites and magnetism (5 of 6 right, but not Co's site).", "known_errors": "The search can miss a lower path or minimum. A second one, with other random starts and twice the effort, moved 5 of 58 random cases' barriers by over 0.1 eV: one down by 0.4 eV (53%), and four up by 8 to 14%. Another learned potential led DFT to a barrier over 0.1 eV lower in 2 of 27 (by 4 to 5%), and to such a deeper minimum in 1 of 28 (by 7% of its binding). Cells about twice as large moved 10 barriers by 0.05 eV on average (1.5% of their mean, but 45% of the smallest), and their binding energies by up to 7%, though the cases that depend most on the k-mesh weren't among them. In 4 cases VASP, on the same structures, differed by up to 0.02 eV in the barrier (at most 8%) and up to 0.13 eV in the binding energy (29% of that one).", "definitions": "A minimum counts if the guest has pulled none of the sheet's atoms from its place and lies within 3.2 Å of the defect's axis, or else only where no other was found. A landing is the lowest such one that an atom dropped from that side relaxed into, which can lie within the sheet, or at which the proposed paths stopped at over 2.1 Å from the middle on that side, if the way from there has the same top. A barrier is the path's top over that landing, so it leaves out the energy to get away again afterwards. The binding energy is the free atom's and the empty sheet's, less that of the deepest minimum that counts, which needn't lie on the path. A height is over the sheet's middle plane, as that lies about the atom. The solid metal is bcc W.", "empty_sheet": {"cell": "W27S52", "unstrained_lattice_constant_A": 3.17, "faces_are_alike": true, "widest_straight_channel_radius_to_the_nuclei_A": 1.73, "cell_moment_muB": {"r²SCAN+rVV10": 0.0, "HSE06+rVV10": 0.0, "rev-vdW-DF2": 0.0, "RPBE": 0.0}, "highest_filled_and_lowest_empty_level_from_the_upper_vacuum_eV": {"r²SCAN+rVV10": [-5.91, -4.51], "HSE06+rVV10": [-6.18, -4.34]}, "about": "This is the lowest form that was found from starts near the plain cut. One whose atoms have hopped to other sites could be lower.", "largest_move_as_the_opening_relaxed_A": 0.19}, "free_atom_moment_muB": {"r²SCAN+rVV10": 6.0, "HSE06+rVV10": 6.0, "rev-vdW-DF2": 6.0, "RPBE": 6.0}, "energies": {"barrier_from_above_eV": {"r²SCAN+rVV10": 3.18, "HSE06+rVV10": 3.19, "rev-vdW-DF2": 3.23, "RPBE": 3.44}, "binding_energy_eV": {"r²SCAN+rVV10": 4.55, "HSE06+rVV10": 4.74, "rev-vdW-DF2": 5.1, "RPBE": 3.79}, "top_over_the_free_atom_eV": {"r²SCAN+rVV10": -1.36, "HSE06+rVV10": -1.54, "rev-vdW-DF2": -1.87, "RPBE": -0.36}, "deepest_minimum_over_the_solid_metal_eV": {"r²SCAN+rVV10": 3.81}, "top_over_the_solid_metal_eV": {"r²SCAN+rVV10": 7.0}, "deepest_minimum_over_an_adatom_on_the_perfect_sheet_eV": {"r²SCAN+rVV10": -3.12, "HSE06+rVV10": -3.38, "rev-vdW-DF2": -3.48, "RPBE": -2.98}, "top_over_an_adatom_on_the_perfect_sheet_eV": {"r²SCAN+rVV10": 0.06, "HSE06+rVV10": -0.19, "rev-vdW-DF2": -0.25, "RPBE": 0.45}}, "agreement": {"barrier_from_above": "The 4 functionals span 0.26 eV (8% of r²SCAN+rVV10's value), and agree on the sign.", "binding_energy": "The 4 functionals span 1.31 eV (29% of r²SCAN+rVV10's value), and agree on the sign.", "top_over_the_free_atom": "The 4 functionals span 1.51 eV (111% of r²SCAN+rVV10's value), and agree on the sign."}, "rates": {"about": "log₁₀ of the passages a second of an atom at the upper landing, by Arrhenius's law with an assumed, and not calculated, attempt frequency of 10¹³ per second. It leaves out getting away on the far side, and the atom's leaving by easier ways.", "at_100_C": {"r²SCAN+rVV10": -29.9, "HSE06+rVV10": -30.1, "rev-vdW-DF2": -30.6, "RPBE": -33.5, "spread_in_decades": 3.5}, "at_400_C": {"r²SCAN+rVV10": -10.8, "HSE06+rVV10": -10.9, "rev-vdW-DF2": -11.2, "RPBE": -12.8, "spread_in_decades": 1.9}}, "landing_from_above": {"height_A": 1.57, "nearest_neighbours_A": {"W": [2.42, 2.42, 2.64, 3.38], "S": [2.58, 2.58]}, "guest_hirshfeld_moment_muB": 0.0, "guest_bader_charge_e": 0.34, "sheet_bonds_opened": ["W–W from 2.84 to 3.54 Å"], "largest_move_of_a_sheet_atom_A": 0.35, "cell_moment_muB": {"r²SCAN+rVV10": 0.0, "HSE06+rVV10": 0.0, "rev-vdW-DF2": 0.0, "RPBE": 0.0}, "highest_filled_and_lowest_empty_level_from_the_upper_vacuum_eV": {"r²SCAN+rVV10": [-5.02, -4.23], "HSE06+rVV10": [-5.27, -4.06]}}, "top_of_the_path": {"height_A": 0.46, "nearest_neighbours_A": {"W": [2.25, 2.25, 2.65, 2.75], "S": [2.62, 2.62]}, "guest_hirshfeld_moment_muB": 0.0, "guest_bader_charge_e": 0.18, "sheet_bonds_opened": ["W–W from 2.84 to 4.41 Å"], "largest_move_of_a_sheet_atom_A": 0.79, "cell_moment_muB": {"r²SCAN+rVV10": 0.0, "HSE06+rVV10": 0.0, "rev-vdW-DF2": 0.0, "RPBE": 0.0}, "highest_filled_and_lowest_empty_level_from_the_upper_vacuum_eV": {"r²SCAN+rVV10": [-5.53, -4.89], "HSE06+rVV10": [-5.78, -4.68]}, "energy_of_bending_the_sheet_alone_eV": 5.39}, "path": {"about": "From above to below, in r²SCAN+rVV10, without the finer mesh. Energies count from the landing from above, and the images' include the smearing's entropy.", "steps": [{"minimum_eV": 0.0, "height_A": 1.57, "nearest_neighbours_A": {"W": [2.42, 2.42, 2.64, 3.38], "S": [2.58, 2.58]}}, {"hop": "climbed", "top_eV": 0.23, "images_height_A": [1.57, 1.74, 1.79, 1.8, 1.82], "images_eV": [0.0, 0.23, 0.22, 0.22, 0.2], "images_cell_moment_muB": [0.0, 0.0, 2.0, 2.0, 2.0]}, {"minimum_eV": 0.2, "height_A": 1.82, "nearest_neighbours_A": {"W": [2.53, 2.53, 2.53]}}, {"hop": "climbed", "top_eV": 3.16, "images_height_A": [1.82, 1.58, 1.15, 0.46, -0.08, -0.63, -1.3, -1.63, -1.82], "images_eV": [0.2, 0.0, 0.95, 3.16, 2.81, 2.82, 0.49, 0.06, 0.2], "images_cell_moment_muB": [2.0, 0.0, 0.0, 0.0, 0.0, 0.0, 0.0, 0.0, 2.0], "its_dips_relaxed": [{"minimum_eV": 0.0, "height_A": 1.58, "nearest_neighbours_A": {"W": [2.42, 2.42, 2.64, 3.38], "S": [2.58, 2.58]}}, {"minimum_eV": 0.0, "height_A": -1.57, "nearest_neighbours_A": {"W": [2.42, 2.42, 2.64, 3.38], "S": [2.57, 2.59]}}]}, {"minimum_eV": 0.2, "height_A": -1.82, "nearest_neighbours_A": {"W": [2.53, 2.53, 2.53]}}, {"hop": "a copy of another by symmetry", "top_eV": 0.23, "images_height_A": [-1.82, -1.8, -1.79, -1.74, -1.57], "images_eV": [0.2, 0.22, 0.22, 0.23, 0.0], "images_cell_moment_muB": [2.0, 2.0, 2.0, 0.0, 0.0]}, {"minimum_eV": 0.0, "height_A": -1.57, "nearest_neighbours_A": {"W": [2.42, 2.42, 2.64, 3.38], "S": [2.58, 2.58]}}], "crosses_this_far_from_the_axis_A": 1.1, "higher_paths_tops_eV": [3.3, 3.94]}, "structures": {"about": "Cartesian positions in Å, from r²SCAN+rVV10, of the guest and of 24 of the sheet's atoms about its way.", "cell": [[14.265, 8.236, 0.0], [-14.265, 8.236, 0.0], [0.0, 0.0, 17.0]], "empty": ["W 3.12 -1.80 0.00", "W 1.42 0.82 0.00", "S 3.05 0.02 1.56", "S 3.05 0.02 -1.56", "W 4.71 0.92 0.00", "W -1.42 0.82 0.00", "W -3.15 3.62 0.00", "S -1.54 2.64 1.56", "S -1.54 2.64 -1.56", "W 0.00 3.60 0.00", "S 1.54 2.64 1.56", "S 1.54 2.64 -1.56", "S 0.00 5.46 1.56", "S 0.00 5.46 -1.56", "W 3.15 3.62 0.00", "W -3.12 -1.80 0.00", "S -1.51 -2.65 1.56", "S -1.51 -2.65 -1.56", "W 0.00 -1.64 0.00", "S 1.51 -2.65 1.56", "S 1.51 -2.65 -1.56", "W -4.71 0.92 0.00", "S -3.05 0.02 1.56", "S -3.05 0.02 -1.56"], "landing_from_above": ["W 0.00 0.61 1.59", "W 3.23 -1.80 0.00", "W 1.77 0.82 -0.04", "S 3.28 -0.01 1.56", "S 3.26 -0.08 -1.69", "W 4.81 0.89 -0.06", "W -1.77 0.81 -0.04", "W -3.18 3.62 0.00", "S -1.58 2.64 1.61", "S -1.56 2.68 -1.54", "W 0.00 3.62 0.05", "S 1.59 2.64 1.61", "S 1.56 2.69 -1.54", "S 0.00 5.47 1.60", "S 0.00 5.45 -1.52", "W 3.18 3.62 0.00", "W -3.23 -1.80 0.00", "S -1.59 -2.63 1.62", "S -1.52 -2.59 -1.49", "W 0.00 -1.61 0.15", "S 1.59 -2.62 1.62", "S 1.52 -2.59 -1.49", "W -4.81 0.89 -0.06", "S -3.28 -0.01 1.56", "S -3.26 -0.08 -1.69"], "top_of_the_path": ["W 0.00 0.99 0.51", "W 3.29 -1.80 0.01", "W 2.20 0.83 0.05", "S 3.53 -0.10 1.70", "S 3.43 -0.08 -1.68", "W 4.97 0.87 0.00", "W -2.20 0.83 0.05", "W -3.20 3.64 0.01", "S -1.64 2.66 1.67", "S -1.59 2.64 -1.47", "W 0.00 3.71 0.07", "S 1.64 2.66 1.67", "S 1.59 2.64 -1.47", "S 0.00 5.52 1.61", "S 0.00 5.46 -1.56", "W 3.20 3.64 0.01", "W -3.29 -1.80 0.01", "S -1.56 -2.59 1.53", "S -1.57 -2.57 -1.54", "W 0.00 -1.61 -0.01", "S 1.56 -2.59 1.53", "S 1.57 -2.57 -1.54", "W -4.97 0.87 0.00", "S -3.53 -0.10 1.70", "S -3.43 -0.08 -1.68"]}, "run_times": ["relaxation with r²SCAN+rVV10 in our DFT code (3 atoms): 5 s on 8 vCPUs (AMD EPYC).", "starting structures, relaxed by the learned potential PET-MAD-S 1.6 (79 atoms): 45 s on 4 vCPUs (AMD EPYC).", "r²SCAN+rVV10 relaxations in our DFT code, with searches for lower electronic states, 23 runs (79 to 80 atoms): 65 to 618 s each on 16 vCPUs (AMD EPYC).", "a search for resting places and paths, by the learned potential PET-MAD-S 1.6 (80 atoms): 1,390 s on 8 vCPUs (AMD EPYC).", "r²SCAN+rVV10 climbing elastic band in our DFT code, with a search for lower electronic states at its top, 4 runs (80 atoms): 1,082 to 1,889 s each on 16 vCPUs (AMD EPYC).", "single points in our DFT code, with searches for lower electronic states, by r²SCAN+rVV10, rev-vdW-DF2, RPBE, 4 runs (1 to 80 atoms): 25 to 469 s each on 16 vCPUs (AMD EPYC, Intel Xeon).", "HSE06+rVV10 single point in our DFT code, started from r²SCAN+rVV10's, with searches for lower electronic states, 4 runs (1 to 80 atoms): 11 to 30 s each on one H200.", "single points in our DFT code, with searches for lower electronic states, by r²SCAN+rVV10 (79 atoms): 262 s on 16 vCPUs (Intel Xeon).", "r²SCAN+rVV10 relaxation of the solid metal in our DFT code (1 atoms): 11 s on 8 vCPUs (AMD EPYC)."]}